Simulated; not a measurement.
{"step": "Ru(EtCp)(dmpd)* + O* → Ru(EtCp)* + CH3C(CH2)CHC(CH3)CH2O*", "covered_by": "O*, 8 in the cell, or 5.0 a nm²", "abbreviations": {"dmpd": "2,4-dimethylpentadienyl, C7H11", "EtCp": "ethylcyclopentadienyl, C7H9"}, "face": "Ru(0001)", "about": "Part of a network of reactions for the thermal atomic layer deposition of Ru on itself. The slab was cut from the crystal at rev-vdW-DF2's lattice (a = 2.711, c = 4.276 Å), and is 6.4 Å thick, with its lowest 50% of atoms held. In rev-vdW-DF2's tests of this slab with Cl, CO and an adatom, a finer k-mesh than the energies' moved an energy of adsorption by up to 0.01 eV (0.5%), a wider cell (where the site was the same) by 0.01 eV (0.6%), and more held layers by 0.07 eV (3.3%), where the percentages are of those energies' mean size.", "method": "Plane-wave PAW DFT in our DFT code. rev-vdW-DF2 made the structures and vibrations, from starts that learned potentials proposed, and r²SCAN+rVV10, optB88-vdW and RPBE are single points on those structures. optB88-vdW is close kin to rev-vdW-DF2, so their agreement shows little. RPBE has no dispersion, so it binds large fragments too weakly, to the slab and to each other. A star marks what is adsorbed. Energies are electronic, with no zero-point energy unless they say so. PET-MAD ran with D3 dispersion. The slab is Ru100, with its lowest 50 atoms held, in a cell of 1.59 nm² by 27.5 Å, with a dipole correction. Its k-mesh is 2×2 shifted for structures and 3×3 shifted for energies, which are extrapolated from a Gaussian smearing of 0.2 eV. Each energy had a search for lower electronic states. rev-vdW-DF2's also tested for a magnet, and the other methods have spin only where it found one. In a bond or a structure the slab's atoms are marked (s) and the layer's (l), and z is from the slab's highest atom under the layer alone. Atoms count as bonded within 1.22 times the sum of their covalent radii plus 0.1 Å, and hollows of different stacking aren't told apart. Wavenumbers are with the slab held still, so by the reduced mass the stretch of a bond to one of its atoms is too low, by up to about half where that atom is much the lighter. The layer is held still too, so the stretch of a heavy atom's bond to one of its light atoms can be several times too low. The layer's copies are spectators, and whatever the equation names is added to them. Every structure has that same count, which stay whole on the slab but are arranged anew, and its energy is taken against the layer alone, as its own search arranged it, which needn't be the lowest way. What is added can squeeze the spectators into the rest of a small cell, which can cost more than on a wide face at this coverage. Only a metal atom that is added, bare or in a complex, may bond to spectators, and not if one of its ligands is their like. Any other bond to one counts as another species, and so as another step. Whether such a layer would form, or last at a process's temperature, isn't tested here. Each reactant and product is at its lowest found, in a cell of its own with the whole layer. But Ru(EtCp)(dmpd)* was sought by landing the free molecule, so a lower form may lie behind a barrier. A path may pass through such a form, and the values still count from the given one.", "the_layer_alone_in_rev-vdW-DF2": {"copies_by_their_bonds": {"O to 3 Ru": 8}}, "search": "The learned potential PET-MAD began 64 scans, and refined the lowest. DFT tried 3 of its lowest paths, and a lower one may exist. Moves between sites, of the spectators too, are taken to be faster than the step.", "known_errors": ["Against 15 barriers of small molecules on Ru, Rh, Ir and NiAl, derived from measurements (three are those of functionals that match molecular beams, one of them RPBE), the mean absolute error was 0.41 eV (46% of the mean size) in rev-vdW-DF2, 0.50 (55%) in r²SCAN+rVV10, 0.35 (39%) in optB88-vdW and 0.16 (18%) in RPBE. On average rev-vdW-DF2 put the 7 from the gas 0.56 eV (77%) too low, the 5 splittings on the surface 0.29 eV (31%) too low and the 3 recombinations 0.28 eV (22%) too high. In rev-vdW-DF2, 29 differences between them of over 0.2 eV (0.87 on average) were 58% off, and 86% had the right sign. So rev-vdW-DF2 missed our pass mark (0.2 eV and 25%, with differences under 50% off and 85% right in sign). RPBE met it. Trends between faces are barely tested. No measured case had a halogen, a precursor or a large ligand, or was on Mo or a silicide.", "In all 26 whole reactions that were checked against tabulated enthalpies (of metal halides, carbonyls and RuO₄), all four methods put the way from the gaseous precursor to the film too far uphill, by a mean 1.6 to 1.9 eV a molecule (47% to 57% of the mean size). Their spread doesn't show this error, and how it's shared among the steps is unknown.", "That check is of clean faces. Among spectators only two values were checked, water's binding among O on Ru and CO's barrier to burning among O on Rh (with 0.44 of a layer, against the measured 0.5), and the mean absolute error was 0.18 eV (20% of the mean size) in rev-vdW-DF2, 0.33 (37%) in r²SCAN+rVV10, 0.18 (21%) in optB88-vdW and 0.27 (30%) in RPBE. These are too few for a pass.", "A lower arrangement may exist. A fragment that is no step's reactant has seldom had such a start.", "Of 161 random states and tops on covered faces, a search twice as long from another seed found one lower by over 0.1 eV for 29 (18%), by 1.12 eV at most, and only a higher one for 25. It found one for 1 of the 2 that had none.", "In 14 random cases with no spin in the narrower cells, VASP's r²SCAN+rVV10 gave the saddles' heights over their two ends within 0.008 eV of this program's on average (1.0% of their mean size), and 0.04 eV at worst."], "outcome": "On the lowest proposed path DFT couldn't converge this step's saddle, so the barrier is only an estimate, which may be too high or too low. The top is no stationary point: DFT relaxed it with its reacting coordinates held where PET-MAD's path was highest, and with springs on any other bond within the adsorbate that was about to part. Its distances from the slab were held too, as a first relaxation slid away from that point or was otherwise unsound. ", "in_rev-vdW-DF2": {"apart": {"Ru(EtCp)(dmpd)*": "H to 1 Ru (×2)", "O*": "O to 3 Ru"}, "at_the_top": {"bonds_to_the_slab_Å": {"O36–Ru(s)": [1.75]}, "own_bonds_Å": {"Ru1–C2": 2.23, "Ru1–C5": 2.23, "C2–C5": 1.44, "C5–C6": 1.51, "Ru1–C10": 2.18, "C5–C10": 1.42, "Ru1–C12": 2.17, "C10–C12": 1.48, "Ru1–C13": 2.24, "C12–C13": 1.41, "C12–C16": 1.51, "C20–C24": 1.54, "Ru1–C27": 2.24, "C24–C27": 1.5, "Ru1–C28": 2.21, "C27–C28": 1.43, "Ru1–C30": 2.27, "C28–C30": 1.44, "Ru1–C32": 2.26, "C30–C32": 1.42, "Ru1–C34": 2.23, "C27–C34": 1.44, "C32–C34": 1.43}, "bader_charge_e": -0.21, "bader_charges_e": {"Ru1": 0.73, "C2": -0.14, "C5": -0.06, "C6": 0.04, "C10": -0.11, "C12": -0.05, "C13": -0.15, "C16": 0.02, "C20": 0.03, "C24": 0.07, "C27": -0.07, "C28": -0.14, "C30": -0.09, "C32": -0.08, "C34": -0.11, "O36": -0.71}, "work_function_eV": {"the_layer_alone": 5.69, "with_it": 4.14}, "moment_of_the_cell_μB": 0.38, "to_the_nearest_spectators_Å": ["H14–O(l) 2.51", "H18–O(l) 2.52", "H26–O(l) 2.56"]}}, "notes": ["Some of the clean face's values are from a cell of another width.", "The clean face's top is no saddle."], "run_times": ["a search for a fragment's layers with the learned potential PET-MAD (137 atoms): 3,325 s on 16 vCPUs (AMD EPYC).", "anneals by molecular dynamics, and relaxations with a learned potential, and not DFT (108 atoms): 91 s on one shared H100.", "relaxations with a learned potential, and not DFT (108 atoms): 1 s on one shared H100.", "rev-vdW-DF2 relaxation of a slab in our DFT code, 4 runs (108 atoms): 76 to 169 s each on 16 vCPUs (AMD EPYC).", "rev-vdW-DF2 single point on a slab in our DFT code, with a search for lower electronic states, 3 runs (108 atoms): 48 to 780 s each on 16 vCPUs (AMD EPYC).", "a search for a fragment's poses with the learned potential PET-MAD (135 atoms): 786 s on 16 vCPUs (AMD EPYC).", "a search for a step's saddles with the learned potential PET-MAD, 2 runs (136 to 144 atoms): 7,418 to 9,472 s each on 16 vCPUs (AMD EPYC, Intel Xeon).", "a search for a fragment's poses among spectators with the learned potential PET-MAD (143 atoms): 370 s on 16 vCPUs (AMD EPYC).", "rev-vdW-DF2 search for a saddle and its ends in our DFT code, with the learned potential PET-MAD choosing the steps (144 atoms): 40,448 s on 16 vCPUs (Intel Xeon).", "r²SCAN+rVV10 single point on a slab in our DFT code, with a search for lower electronic states (108 atoms): 284 s on 16 vCPUs (AMD EPYC).", "optB88-vdW single point on a slab in our DFT code, with a search for lower electronic states (108 atoms): 93 s on 16 vCPUs (AMD EPYC).", "RPBE single point on a slab in our DFT code, with a search for lower electronic states (108 atoms): 75 s on 16 vCPUs (AMD EPYC).", "rev-vdW-DF2 relaxation of a held top in our DFT code, with the learned potential PET-MAD choosing the steps (144 atoms): 1,054 s on 16 vCPUs (AMD EPYC).", "rev-vdW-DF2 single point on a slab in our DFT code, with a search for lower electronic states (144 atoms): 838 s on 32 vCPUs (AMD EPYC).", "r²SCAN+rVV10 single point on a slab in our DFT code, with a search for lower electronic states (144 atoms): 1,102 s on 32 vCPUs (Intel Xeon).", "optB88-vdW single point on a slab in our DFT code, with a search for lower electronic states (144 atoms): 2,960 s on 32 vCPUs (Intel Xeon).", "RPBE single point on a slab in our DFT code, with a search for lower electronic states (144 atoms): 540 s on 32 vCPUs (AMD EPYC).", "rev-vdW-DF2 force constants of an adsorbate by finite differences in our DFT code, 6 runs (144 atoms): 3,335 to 5,535 s each on 16 vCPUs (AMD EPYC, Intel Xeon)."]}